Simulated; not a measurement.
{"series": "HfO2 with 2 Si on cation sites and n uncompensated anion vacancies, in a cell of 32 formula units, stress-free", "what_changes": "the number n", "about": "These values are gathered from the members' own records, and the series may have further members that aren't given here. A pair of members is compared in the methods that have both. The methods disagree on it if two put it in opposite orders, each by more than any stated margin, and it's otherwise too close to tell if one is within that margin. Signs are counted likewise. A percentage is null where the mean size is within the margin. Agreement between methods doesn't show that they're right.", "quantities": [{"quantity": "the monoclinic (P2₁/c) phase's energy over the polar phase's, in meV per formula unit", "methods_and_checks": ["DFT, from structures that the learned potential PET-MAD proposed. Each semilocal functional has its own relaxations, and any other method is a single point on those of r²SCAN+rVV10. The nearest checks against measurements follow, for r²SCAN+rVV10. The tetragonal phase's energy over the monoclinic's at 0 K, against the heats of that change in hot HfO2 and ZrO2: 28% too high on 2 values (mark 30%); the change is 98% off. This missed our marks. Whether the dopants with which one lab found a high remanent polarisation (Y, La, Sr, Ba, Nd, Sm and Er) favour polar over monoclinic HfO2, at 6.25%, more than those with a low one (Al, Ga, In, Mg, Co and Ni): 42 of 42 pairs go the right way. This met our marks. The order within either group wasn't tested. Which way HfO2's phases move with more Y, Sr, Ba, Mg or Ce, against experiment: 5 of 6 go the right way. This met our marks. The wrong one is Mg's."], "members": [{"member": "n = 0 (Hf30Si2O64)", "r²SCAN+rVV10": -41.4, "r²SCAN": -57.9, "PBEsol": -53.2, "LDA": -43.1, "HSE06": -67.7}, {"member": "n = 1 (Hf30Si2O63)", "r²SCAN+rVV10": -46.2, "r²SCAN": -64.0, "PBEsol": -59.8, "LDA": -46.6, "HSE06": -73.9}, {"member": "n = 2 (Hf30Si2O62)", "r²SCAN+rVV10": -58.8, "r²SCAN": -79.8, "PBEsol": -75.8, "LDA": -59.0, "HSE06": -90.4}], "agreement": {"margin": 2.0, "all methods": {"on_each_member's_sign": {"agree": 3, "disagree": 0}, "on_each_pair's_order": {"agree": 3, "disagree": 0}}, "r²SCAN against r²SCAN+rVV10": {"on_each_member's_sign": {"agree": 3, "disagree": 0}, "on_each_pair's_order": {"agree": 3, "disagree": 0}, "mean_difference": -18.4, "mean_absolute_difference_as_percent_of_the_mean_size": 37.8, "mean_absolute_difference_in_changes_between_members_as_percent_of_their_mean_size": 25.9}, "PBEsol against r²SCAN+rVV10": {"on_each_member's_sign": {"agree": 3, "disagree": 0}, "on_each_pair's_order": {"agree": 3, "disagree": 0}, "mean_difference": -14.1, "mean_absolute_difference_as_percent_of_the_mean_size": 29.0, "mean_absolute_difference_in_changes_between_members_as_percent_of_their_mean_size": 29.9}, "LDA against r²SCAN+rVV10": {"on_each_member's_sign": {"agree": 3, "disagree": 0}, "on_each_pair's_order": {"agree": 3, "disagree": 0}, "mean_difference": -0.767, "mean_absolute_difference_as_percent_of_the_mean_size": 1.6, "mean_absolute_difference_in_changes_between_members_as_percent_of_their_mean_size": 8.6}, "HSE06 against r²SCAN+rVV10": {"on_each_member's_sign": {"agree": 3, "disagree": 0}, "on_each_pair's_order": {"agree": 3, "disagree": 0}, "mean_difference": -28.5, "mean_absolute_difference_as_percent_of_the_mean_size": 58.5, "mean_absolute_difference_in_changes_between_members_as_percent_of_their_mean_size": 30.5}}}, {"quantity": "the tetragonal (P4₂/nmc) phase's energy over the polar phase's, in meV per formula unit", "methods_and_checks": ["DFT, from structures that the learned potential PET-MAD proposed. Each semilocal functional has its own relaxations, and any other method is a single point on those of r²SCAN+rVV10. The nearest checks against measurements follow, for r²SCAN+rVV10. The tetragonal phase's energy over the monoclinic's at 0 K, against the heats of that change in hot HfO2 and ZrO2: 28% too high on 2 values (mark 30%); the change is 98% off. This missed our marks. Whether the dopants with which one lab found a high remanent polarisation (Y, La, Sr, Ba, Nd, Sm and Er) favour polar over monoclinic HfO2, at 6.25%, more than those with a low one (Al, Ga, In, Mg, Co and Ni): 42 of 42 pairs go the right way. This met our marks. The order within either group wasn't tested. Which way HfO2's phases move with more Y, Sr, Ba, Mg or Ce, against experiment: 5 of 6 go the right way. This met our marks. The wrong one is Mg's."], "members": [{"member": "n = 0 (Hf30Si2O64)", "note": "Its own record lists a doubt. The cell that is listed as tetragonal is so only on average. It has distorted with the cell's own period, and only 60% of the Hf and Zr that could have eight bonds keep them. An undistorted tetragonal phase would lie higher.", "r²SCAN+rVV10": -13.3, "r²SCAN": -11.7, "PBEsol": -5.4, "LDA": -10.3, "HSE06": -14.2}, {"member": "n = 1 (Hf30Si2O63)", "note": "Its own record lists a doubt. The cell that is listed as tetragonal is so only on average. It has distorted with the cell's own period, and only 61% of the Hf and Zr that could have eight bonds keep them. An undistorted tetragonal phase would lie higher.", "r²SCAN+rVV10": -5.7, "r²SCAN": -6.0, "PBEsol": 1.2, "LDA": -1.0, "HSE06": -9.8}, {"member": "n = 2 (Hf30Si2O62)", "r²SCAN+rVV10": 6.0, "r²SCAN": 4.1, "PBEsol": 11.7, "LDA": 11.4, "HSE06": -0.9}], "agreement": {"margin": 2.0, "all methods": {"on_each_member's_sign": {"agree": 1, "disagree": 0, "too_close_to_tell": 2}, "on_each_pair's_order": {"agree": 3, "disagree": 0}}, "r²SCAN against r²SCAN+rVV10": {"on_each_member's_sign": {"agree": 3, "disagree": 0}, "on_each_pair's_order": {"agree": 3, "disagree": 0}, "mean_difference": -0.2, "mean_absolute_difference_as_percent_of_the_mean_size": 15.2, "mean_absolute_difference_in_changes_between_members_as_percent_of_their_mean_size": 18.1}, "PBEsol against r²SCAN+rVV10": {"on_each_member's_sign": {"agree": 2, "disagree": 0, "too_close_to_tell": 1}, "on_each_pair's_order": {"agree": 3, "disagree": 0}, "mean_difference": 6.83, "mean_absolute_difference_as_percent_of_the_mean_size": 82.0, "mean_absolute_difference_in_changes_between_members_as_percent_of_their_mean_size": 11.4}, "LDA against r²SCAN+rVV10": {"on_each_member's_sign": {"agree": 2, "disagree": 0, "too_close_to_tell": 1}, "on_each_pair's_order": {"agree": 3, "disagree": 0}, "mean_difference": 4.37, "mean_absolute_difference_as_percent_of_the_mean_size": 52.4, "mean_absolute_difference_in_changes_between_members_as_percent_of_their_mean_size": 12.4}, "HSE06 against r²SCAN+rVV10": {"on_each_member's_sign": {"agree": 2, "disagree": 0, "too_close_to_tell": 1}, "on_each_pair's_order": {"agree": 3, "disagree": 0}, "mean_difference": -3.97, "mean_absolute_difference_as_percent_of_the_mean_size": 47.6, "mean_absolute_difference_in_changes_between_members_as_percent_of_their_mean_size": 31.1}}}, {"quantity": "the polar phase's gap, in eV", "methods_and_checks": ["DFT, from structures that the learned potential PET-MAD proposed. Each semilocal functional has its own relaxations, and any other method is a single point on those of r²SCAN+rVV10. The gap counts a defect's level. The nearest checks against measurements follow. The HSE06 gap, against a film of Hf0.5Zr0.5O2: 6% too high on 1 value (mark 10%). This met our marks."], "members": [{"member": "n = 0 (Hf30Si2O64)", "r²SCAN+rVV10": 4.91, "r²SCAN": 4.94, "PBEsol": 4.33, "LDA": 4.29, "HSE06": 6.09}, {"member": "n = 1 (Hf30Si2O63)", "r²SCAN+rVV10": 1.77, "r²SCAN": 1.79, "PBEsol": 1.36, "LDA": 1.25, "HSE06": 2.46}, {"member": "n = 2 (Hf30Si2O62)", "r²SCAN+rVV10": 1.62, "r²SCAN": 1.65, "PBEsol": 1.23, "LDA": 1.13, "HSE06": 2.28}], "agreement": {"margin": 0.03, "all methods": {"on_each_member's_sign": {"agree": 3, "disagree": 0}, "on_each_pair's_order": {"agree": 3, "disagree": 0}}, "r²SCAN against r²SCAN+rVV10": {"on_each_member's_sign": {"agree": 3, "disagree": 0}, "on_each_pair's_order": {"agree": 3, "disagree": 0}, "mean_difference": 0.0267, "mean_absolute_difference_as_percent_of_the_mean_size": 1.0, "mean_absolute_difference_in_changes_between_members_as_percent_of_their_mean_size": 0.3}, "PBEsol against r²SCAN+rVV10": {"on_each_member's_sign": {"agree": 3, "disagree": 0}, "on_each_pair's_order": {"agree": 3, "disagree": 0}, "mean_difference": -0.46, "mean_absolute_difference_as_percent_of_the_mean_size": 16.6, "mean_absolute_difference_in_changes_between_members_as_percent_of_their_mean_size": 5.8}, "LDA against r²SCAN+rVV10": {"on_each_member's_sign": {"agree": 3, "disagree": 0}, "on_each_pair's_order": {"agree": 3, "disagree": 0}, "mean_difference": -0.543, "mean_absolute_difference_as_percent_of_the_mean_size": 19.6, "mean_absolute_difference_in_changes_between_members_as_percent_of_their_mean_size": 4.0}, "HSE06 against r²SCAN+rVV10": {"on_each_member's_sign": {"agree": 3, "disagree": 0}, "on_each_pair's_order": {"agree": 3, "disagree": 0}, "mean_difference": 0.843, "mean_absolute_difference_as_percent_of_the_mean_size": 30.5, "mean_absolute_difference_in_changes_between_members_as_percent_of_their_mean_size": 15.8}}}, {"quantity": "the barrier to uniform reversal by the tetragonal structure, in meV per formula unit", "methods_and_checks": ["DFT, from structures that the learned potential PET-MAD proposed. Each semilocal functional has its own relaxations, and any other method is a single point on those of r²SCAN+rVV10. A barrier is its top over the starting state, so it leaves out the larger climb from any lower structure on the way. Barriers have no measured values. The nearest checks against measurements follow, for r²SCAN+rVV10. The steepest slope of a uniform reversal's energy against its polarisation, on the route where it's least, against the coercive fields along c of (111) HfO2 films with Ce, Y or Zr: 7.7 times as large on 5 values (mark 50%). This missed our marks. Films switch by nuclei and moving walls."], "members": [{"member": "n = 0 (Hf30Si2O64)", "r²SCAN+rVV10": 33.0, "r²SCAN": 30.8, "PBEsol": 36.6, "LDA": 39.9, "HSE06": 28.5}, {"member": "n = 1 (Hf30Si2O63)", "r²SCAN+rVV10": 47.4, "r²SCAN": 47.9, "PBEsol": 55.0, "LDA": 60.3, "HSE06": 40.7}, {"member": "n = 2 (Hf30Si2O62)", "r²SCAN+rVV10": 65.6, "r²SCAN": 58.1, "PBEsol": 69.3, "LDA": 76.8, "HSE06": 56.7}], "agreement": {"margin": 2.0, "all methods": {"on_each_member's_sign": {"agree": 3, "disagree": 0}, "on_each_pair's_order": {"agree": 3, "disagree": 0}}, "r²SCAN against r²SCAN+rVV10": {"on_each_member's_sign": {"agree": 3, "disagree": 0}, "on_each_pair's_order": {"agree": 3, "disagree": 0}, "mean_difference": -3.07, "mean_absolute_difference_as_percent_of_the_mean_size": 7.0, "mean_absolute_difference_in_changes_between_members_as_percent_of_their_mean_size": 24.5}, "PBEsol against r²SCAN+rVV10": {"on_each_member's_sign": {"agree": 3, "disagree": 0}, "on_each_pair's_order": {"agree": 3, "disagree": 0}, "mean_difference": 4.97, "mean_absolute_difference_as_percent_of_the_mean_size": 10.2, "mean_absolute_difference_in_changes_between_members_as_percent_of_their_mean_size": 12.3}, "LDA against r²SCAN+rVV10": {"on_each_member's_sign": {"agree": 3, "disagree": 0}, "on_each_pair's_order": {"agree": 3, "disagree": 0}, "mean_difference": 10.3, "mean_absolute_difference_as_percent_of_the_mean_size": 21.2, "mean_absolute_difference_in_changes_between_members_as_percent_of_their_mean_size": 18.4}, "HSE06 against r²SCAN+rVV10": {"on_each_member's_sign": {"agree": 3, "disagree": 0}, "on_each_pair's_order": {"agree": 3, "disagree": 0}, "mean_difference": -6.7, "mean_absolute_difference_as_percent_of_the_mean_size": 13.8, "mean_absolute_difference_in_changes_between_members_as_percent_of_their_mean_size": 13.5}}}, {"quantity": "the barrier to uniform reversal across the cation planes, in meV per formula unit", "methods_and_checks": ["DFT, from structures that the learned potential PET-MAD proposed. Each semilocal functional has its own relaxations, and any other method is a single point on those of r²SCAN+rVV10. A barrier is its top over the starting state, so it leaves out the larger climb from any lower structure on the way. Barriers have no measured values. The nearest checks against measurements follow, for r²SCAN+rVV10. The steepest slope of a uniform reversal's energy against its polarisation, on the route where it's least, against the coercive fields along c of (111) HfO2 films with Ce, Y or Zr: 7.7 times as large on 5 values (mark 50%). This missed our marks. Films switch by nuclei and moving walls."], "members": [{"member": "n = 0 (Hf30Si2O64)", "r²SCAN+rVV10": 191.3, "r²SCAN": 201.0, "PBEsol": 192.0, "LDA": 172.4, "HSE06": 215.5}, {"member": "n = 1 (Hf30Si2O63)", "r²SCAN+rVV10": 190.7, "r²SCAN": 198.3, "PBEsol": 189.6, "LDA": 177.2, "HSE06": 212.7}, {"member": "n = 2 (Hf30Si2O62)", "r²SCAN+rVV10": 192.5, "r²SCAN": 202.6, "PBEsol": 185.2, "LDA": 183.8, "HSE06": 216.8}], "agreement": {"margin": 2.0, "all methods": {"on_each_member's_sign": {"agree": 3, "disagree": 0}, "on_each_pair's_order": {"agree": 0, "disagree": 3}}, "r²SCAN against r²SCAN+rVV10": {"on_each_member's_sign": {"agree": 3, "disagree": 0}, "on_each_pair's_order": {"agree": 0, "disagree": 0, "too_close_to_tell": 3}, "mean_difference": 9.13, "mean_absolute_difference_as_percent_of_the_mean_size": 4.8, "mean_absolute_difference_in_changes_between_members_as_percent_of_their_mean_size": null}, "PBEsol against r²SCAN+rVV10": {"on_each_member's_sign": {"agree": 3, "disagree": 0}, "on_each_pair's_order": {"agree": 0, "disagree": 0, "too_close_to_tell": 3}, "mean_difference": -2.57, "mean_absolute_difference_as_percent_of_the_mean_size": 1.6, "mean_absolute_difference_in_changes_between_members_as_percent_of_their_mean_size": null}, "LDA against r²SCAN+rVV10": {"on_each_member's_sign": {"agree": 3, "disagree": 0}, "on_each_pair's_order": {"agree": 0, "disagree": 0, "too_close_to_tell": 3}, "mean_difference": -13.7, "mean_absolute_difference_as_percent_of_the_mean_size": 7.2, "mean_absolute_difference_in_changes_between_members_as_percent_of_their_mean_size": null}, "HSE06 against r²SCAN+rVV10": {"on_each_member's_sign": {"agree": 3, "disagree": 0}, "on_each_pair's_order": {"agree": 0, "disagree": 0, "too_close_to_tell": 3}, "mean_difference": 23.5, "mean_absolute_difference_as_percent_of_the_mean_size": 12.3, "mean_absolute_difference_in_changes_between_members_as_percent_of_their_mean_size": null}}}, {"quantity": "the polarisation that reverses by the tetragonal structure, in μC/cm²", "methods_and_checks": ["DFT, from structures that the learned potential PET-MAD proposed. Each semilocal functional has its own relaxations, and any other method is a single point on those of r²SCAN+rVV10. The nearest checks against measurements follow, for r²SCAN+rVV10. The polarisation by the tetragonal route, against spontaneous ones inferred from Y-doped HfO2 films: 12% off on 3 values (mark 20%). This met our marks. That polarisation, against √3 times the remanent one of (111) HfO2 films with Ce, Y or Zr: 2.1 times as large on 5 values (mark 20%); the changes are 46% off; 2 of 2 go the right way. This missed our marks. A remanent value counts only the part of a film that is polar and switches."], "members": [{"member": "n = 0 (Hf30Si2O64)", "r²SCAN+rVV10": 42.6, "r²SCAN": 39.3, "PBEsol": 43.6, "LDA": 47.1}, {"member": "n = 1 (Hf30Si2O63)", "r²SCAN+rVV10": 44.7, "r²SCAN": 42.1, "PBEsol": 45.8, "LDA": 48.9}, {"member": "n = 2 (Hf30Si2O62)", "r²SCAN+rVV10": 46.4, "r²SCAN": 44.2, "PBEsol": 47.2, "LDA": 50.0}], "agreement": {"margin": 0.3, "all methods": {"on_each_member's_sign": {"agree": 3, "disagree": 0}, "on_each_pair's_order": {"agree": 3, "disagree": 0}}, "r²SCAN against r²SCAN+rVV10": {"on_each_member's_sign": {"agree": 3, "disagree": 0}, "on_each_pair's_order": {"agree": 3, "disagree": 0}, "mean_difference": -2.7, "mean_absolute_difference_as_percent_of_the_mean_size": 6.1, "mean_absolute_difference_in_changes_between_members_as_percent_of_their_mean_size": 28.9}, "PBEsol against r²SCAN+rVV10": {"on_each_member's_sign": {"agree": 3, "disagree": 0}, "on_each_pair's_order": {"agree": 3, "disagree": 0}, "mean_difference": 0.967, "mean_absolute_difference_as_percent_of_the_mean_size": 2.2, "mean_absolute_difference_in_changes_between_members_as_percent_of_their_mean_size": 7.9}, "LDA against r²SCAN+rVV10": {"on_each_member's_sign": {"agree": 3, "disagree": 0}, "on_each_pair's_order": {"agree": 3, "disagree": 0}, "mean_difference": 4.1, "mean_absolute_difference_as_percent_of_the_mean_size": 9.2, "mean_absolute_difference_in_changes_between_members_as_percent_of_their_mean_size": 23.7}}}, {"quantity": "the polarisation that reverses across the cation planes, in μC/cm²", "methods_and_checks": ["DFT, from structures that the learned potential PET-MAD proposed. Each semilocal functional has its own relaxations, and any other method is a single point on those of r²SCAN+rVV10. The nearest checks against measurements follow, for r²SCAN+rVV10. The polarisation by the tetragonal route, against spontaneous ones inferred from Y-doped HfO2 films: 12% off on 3 values (mark 20%). This met our marks. That polarisation, against √3 times the remanent one of (111) HfO2 films with Ce, Y or Zr: 2.1 times as large on 5 values (mark 20%); the changes are 46% off; 2 of 2 go the right way. This missed our marks. A remanent value counts only the part of a film that is polar and switches."], "members": [{"member": "n = 0 (Hf30Si2O64)", "r²SCAN+rVV10": 81.0, "r²SCAN": 83.2, "PBEsol": 80.2, "LDA": 79.0}, {"member": "n = 1 (Hf30Si2O63)", "r²SCAN+rVV10": 79.2, "r²SCAN": 81.0, "PBEsol": 78.8, "LDA": 78.0}, {"member": "n = 2 (Hf30Si2O62)", "r²SCAN+rVV10": 77.7, "r²SCAN": 79.3, "PBEsol": 77.4, "LDA": 76.7}], "agreement": {"margin": 0.3, "all methods": {"on_each_member's_sign": {"agree": 3, "disagree": 0}, "on_each_pair's_order": {"agree": 3, "disagree": 0}}, "r²SCAN against r²SCAN+rVV10": {"on_each_member's_sign": {"agree": 3, "disagree": 0}, "on_each_pair's_order": {"agree": 3, "disagree": 0}, "mean_difference": 1.87, "mean_absolute_difference_as_percent_of_the_mean_size": 2.4, "mean_absolute_difference_in_changes_between_members_as_percent_of_their_mean_size": 18.2}, "PBEsol against r²SCAN+rVV10": {"on_each_member's_sign": {"agree": 3, "disagree": 0}, "on_each_pair's_order": {"agree": 3, "disagree": 0}, "mean_difference": -0.5, "mean_absolute_difference_as_percent_of_the_mean_size": 0.6, "mean_absolute_difference_in_changes_between_members_as_percent_of_their_mean_size": 15.2}, "LDA against r²SCAN+rVV10": {"on_each_member's_sign": {"agree": 3, "disagree": 0}, "on_each_pair's_order": {"agree": 3, "disagree": 0}, "mean_difference": -1.4, "mean_absolute_difference_as_percent_of_the_mean_size": 1.8, "mean_absolute_difference_in_changes_between_members_as_percent_of_their_mean_size": 30.3}}}]}